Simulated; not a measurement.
{"formula": "Ba(VO)2(HSeO3)2(SeO3)2", "space_group": "P2_1/c", "property": "orbital make-up of the electronic states", "method": {"name": "r²SCAN+U (U = 1 eV on V), with Löwdin's projections of the states", "program": "our DFT code", "known_error": "In our tests on eleven compounds of Cr to Ni, VASP's U, which acts on other orbitals than our DFT code's, gave the d states 1 to 9 points more of the valence edge, in one made the lowest empty state another band's, and moved the d states' centre up by up to 0.4 eV and the anion's p down by up to 0.6 in the five where those were compared, while another choice of orbitals often changes a share by 10 to 60% of itself."}, "notes": ["Our DFT code projects the states on free atoms' orbitals, made orthogonal by Löwdin's method, and our own script averages over energy, so counts and shares are approximate.", "A shell's centre is the mean energy of the middle 80% of its filled states, over all its element's atoms, and its marks are the means around their 10% and 90% points. Its count includes its share of the bonds, so a formally empty shell has one too.", "What a shell has below the lowest energy that is counted, as in the 2s bands of N, O and F, is left out, so its count can be short.", "Energies are from the valence-band top, and states are counted down to −12 eV, or −17 for Ba 5p. A shell may have gaps between its marks, so its centre is a mean and needn't be a level. Weight in a distant band can pull a mark far out, and the centre too.", "The U lowers the filled states of the shell that it acts on and raises the empty ones, so these figures depend on its size.", "The shares of the highest filled and the lowest empty state are means over any states that are degenerate with them. Those within 0.3 eV can differ, since a flatter band nearby can outweigh that state.", "The rest of the states lies in shells that aren't named, such as most elements' outer s, or in no orbital, as between the atoms. Most metals' empty p shells aren't projected on, so their neighbours' counts and shares take in part of that weight.", "The empty d shell of Ba is projected on for the shares, and not for the counts.", "The d shell of Ba is wide enough to take in part of the neighbours' states, so its weight in the filled states can be too high.", "These states are calculated without spin–orbit coupling, which would split Ba 5p and Se 4p.", "The remaining notes are on the crystal's structure and ground state.", "r²SCAN+U can choose the wrong magnetic order, or give one to a crystal that really has none.", "A U can give moments to a compound with one d electron that really has none, as it does the metal SrVO₃, and VO₂, whose ions really pair."], "caution": "The crystal's structure or ground state is in some doubt; see the notes after the results.", "values": {"filled_shells": {"Ba 5p": {"electrons_per_atom": 5.9, "centre_eV": -11.54, "lower_mark_eV": -12.2, "upper_mark_eV": -10.7}, "V 3d": {"electrons_per_atom": 3.0, "centre_eV": -3.18, "lower_mark_eV": -6.2, "upper_mark_eV": -0.1}, "H 1s": {"electrons_per_atom": 0.3, "centre_eV": -7.7, "lower_mark_eV": -8.5, "upper_mark_eV": -4.5}, "Se 4p": {"electrons_per_atom": 2.0, "centre_eV": -6.01, "lower_mark_eV": -7.8, "upper_mark_eV": -2.3}, "O 2p": {"electrons_per_atom": 4.8, "centre_eV": -3.87, "lower_mark_eV": -7.1, "upper_mark_eV": -2.0}}, "shares_within_0.3_eV_of_the_valence_band_top_percent": {"V 3d": 72, "O 2p": 23, "Se 4p": 2, "the rest": 2}, "shares_within_0.3_eV_of_the_conduction_band_bottom_percent": {"V 3d": 67, "O 2p": 24, "Se 4p": 4, "Ba 5d": 1, "the rest": 4}, "shares_of_the_highest_filled_state_percent": {"V 3d": 68, "O 2p": 28, "Se 4p": 1, "the rest": 2}, "shares_of_the_lowest_empty_state_percent": {"V 3d": 66, "O 2p": 22, "Se 4p": 7, "Ba 5d": 1, "the rest": 5}, "other_spins_edge_below_the_valence_band_top_eV": 1.47, "other_spins_edge_above_the_conduction_band_bottom_eV": 0.65, "top_and_bottom_have_opposite_spins": false}, "structure": {"cell": {"a": 9.72, "b": 7.062, "c": 9.888, "beta": 116.5}, "sites": [["Ba", "2a", 0, 0, 0], ["V", "4e", 0.2053, 0.0248, 0.4463], ["H", "4e", 0.3731, 0.0834, 0.0563], ["Se", "4e", 0.1868, 0.0068, 0.7547], ["Se", "4e", 0.4432, 0.078, 0.3106], ["O", "4e", 0.0051, 0.5648, 0.2187], ["O", "4e", 0.1535, 0.1522, 0.6036], ["O", "4e", 0.195, 0.6896, 0.997], ["O", "4e", 0.2205, 0.1609, 0.8983], ["O", "4e", 0.2718, 0.5204, 0.7835], ["O", "4e", 0.4275, 0.0875, 0.583], ["O", "4e", 0.4447, 0.4961, 0.6423]], "relaxed_in": "r²SCAN+U (U = 1 eV on V)", "starting_structure": "a calculated one from the Materials Project"}, "ground_state": {"method": "r²SCAN+U", "program": "our DFT code", "energy_above_hull_meV_per_atom": 0, "magnetic_order": "ferromagnetic", "kind_of_order_is_decided_in_this_method": false}, "notes_on_the_results": {"notes": ["The highest energy at which Ba 5p holds most of the states is −11.17 eV, and the next band begins 2.60 eV above that.", "The remaining notes are on the crystal's structure and ground state.", "The magnetic order is undecided, since the lowest states are too close to rank with confidence.", "The gap depends on the order: in r²SCAN+U and on the same k-points, another state, with opposed spins and no net moment, has a gap that is 0.08 eV wider.", "The electrons with a U may settle in several states, and this is the lowest that a search found in this cell."]}, "run_times": {"this_property": ["Our DFT code, r²SCAN+U single point with density of states, 2 runs (46 atoms, 36 k-points, 392-point k-mesh for the density of states, spin-polarised): 5.9 min each on 16 vCPUs (AMD EPYC).", "Of these, the runs added for the analysis of the shells (methods run: r²SCAN+U) used 94 vCPU-minutes.", "Of these, the runs added for the analysis of the band edges (methods run: r²SCAN+U) used 94 vCPU-minutes.", "A calculation may also rest on runs that weren't added for it."]}}